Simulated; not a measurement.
{"formula": "Cs2ZnH4", "space_group": "Pnma", "property": "electronic permittivity and Born charges", "method": {"name": "HSE06 perturbation theory, with the ions held, on the structure from r²SCAN", "program": "dft", "known_error": "In our tests of HSE06 on 19 crystals without moments, the electronic permittivity was typically 2% from the measured one, and at worst 35% too low."}, "notes": ["The indices and the reflectance, at normal incidence, hold well below the gap and above the vibrations, and the polarisability is by Clausius and Mossotti's relation. A single permittivity is a mean over directions, and the single index and the reflectance follow from the mean electronic permittivity. The principal indices are listed lowest first, and the birefringence is their spread.", "Tensors have x along a and y in the plane of a and b, and a Born tensor is that of the atom at its site's listed position, with a row for each direction of the field. An element's sites are numbered in the structure's order.", "The structure's stability wasn't tested in HSE06.", "The remaining notes are on the crystal's structure and ground state.", "The gap in r²SCAN is typically 20 to 30% too narrow, by our tests."], "caution": "Some of these results are doubtful; see the notes after them.", "values": {"electronic_permittivity": 3.01, "refractive_index": 1.73, "principal_refractive_indices": [1.733, 1.735, 1.736], "birefringence": 0.003, "reflectance_below_the_gap": 0.072, "electronic_polarisability_Å3_per_formula_unit": 14.3, "electronic_permittivity_tensor": [[3.01, 0, 0], [0, 3.01, 0], [0, 0, 3.0]], "born_charges_e": [{"site": "Cs1", "mean": 1.2, "tensor": [[1.17, 0, 0.02], [0, 1.25, 0], [0.02, 0, 1.19]]}, {"site": "Cs2", "mean": 1.21, "tensor": [[1.23, 0, 0.02], [0, 1.18, 0], [0.03, 0, 1.22]]}, {"site": "Zn", "mean": 0.89, "tensor": [[0.91, 0, 0.04], [0, 0.88, 0], [0.03, 0, 0.87]]}, {"site": "H1", "mean": -0.83, "tensor": [[-0.7, 0, -0.12], [0, -0.68, 0], [-0.12, 0, -1.09]]}, {"site": "H2", "mean": -0.82, "tensor": [[-1.11, 0, 0], [0, -0.66, 0], [-0.01, 0, -0.69]]}, {"site": "H3", "mean": -0.82, "tensor": [[-0.75, -0.12, 0.06], [-0.13, -0.98, 0.18], [0.04, 0.17, -0.75]]}]}, "structure": {"cell": {"a": 8.596, "b": 6.292, "c": 11.057}, "sites": [["Cs", "4c", 0.0169, 0.25, 0.1841], ["Cs", "4c", 0.3408, 0.25, 0.9042], ["Zn", "4c", 0.2539, 0.25, 0.5846], ["H", "4c", 0.194, 0.25, 0.4423], ["H", "4c", 0.4452, 0.25, 0.5952], ["H", "8d", 0.184, 0.0356, 0.6512]], "relaxed_in": "r²SCAN", "starting_structure": "a calculated one from the Materials Project"}, "ground_state": {"method": "r²SCAN", "program": "dft", "energy_above_hull_meV_per_atom": 0, "magnetic_order": "none"}, "notes_on_the_results": {"notes": ["Those differ slightly, which adds to the error of any difference between the runs, and can by itself fail a check.", "The field's k-mesh was a little too coarse. So HSE06's response is corrected by two thirds of the change that r²SCAN shows from that mesh to a converged one, since HSE06's electronic permittivity changed by about that share in our tests. Uncorrected, the mean electronic permittivity is 2.96."]}, "run_times": {"this_property": ["HSE06 single point (28 atoms, 4 k-points): 14 s on 16 vCPUs (AMD EPYC).", "HSE06 DFPT permittivity and Born charges with their ground state (28 atoms, 4 k-points): 12 min on 16 vCPUs (AMD EPYC).", "r²SCAN DFPT permittivity and Born charges with their ground state (28 atoms, 4 k-points): 38 s on 16 vCPUs (AMD EPYC).", "r²SCAN DFPT permittivity and Born charges with their ground state (28 atoms, 16 k-points, further k-points of its own for the field's response): 29 s on 16 vCPUs (AMD EPYC).", "Together these used 3.5 vCPU-hours."]}}